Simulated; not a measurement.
{"formula": "La2Si3", "space_group": "Cmcm", "property": "magnetic ground state among collinear orders", "method": {"name": "r²SCAN", "program": "dft", "known_error": "On metals with no moment on V to Ni or in an f shell in our tests, it told rightly whether a magnet has a net moment or is an antiferromagnet in 4 of 7, gave moments to 7 of 18 that have no magnetic order, and made weak magnets' moments several times too large. Its competing phases and elements may have used any of our builds. Put on one zero, their energies agreed within 0.13 meV per atom in nine of ten, but about one magnetic run in fifty ended in another state."}, "notes": ["The moments are spins alone, and a site's is that within a sphere whose radius is about 0.4 of its atom's shortest bond.", "A label such as La2 counts that element's sites, in the structure's order."], "caution": "Some of these results are doubtful; see the notes after them.", "values": {"magnetic_order": "ferromagnetic", "kind_of_order_is_decided_in_this_method": false, "net_moment_μB_per_formula_unit": 0.19, "magnetisation_T": 0.019, "site_moments_μB": {"La2": 0.07}, "spin_polarisation_at_fermi_level_percent": -25, "list_of_orders": [{"order": "parallel spins", "energy_meV_per_magnetic_atom": 0}, {"order": "no moments", "energy_meV_per_magnetic_atom": 2.4}]}, "structure": {"cell": {"a": 4.542, "b": 25.269, "c": 4.053}, "sites": [["La", "4c", 0, 0.0682, 0.25], ["La", "4c", 0, 0.7985, 0.25], ["Si", "4c", 0, 0.3829, 0.25], ["Si", "4c", 0, 0.4764, 0.25], ["Si", "4c", 0, 0.6709, 0.25]], "relaxed_in": "r²SCAN", "starting_structure": "a calculated one from the Alexandria database"}, "ground_state": {"method": "r²SCAN", "program": "dft", "energy_above_hull_meV_per_atom": 20}, "notes_on_the_results": {"notes": ["By their coarse meshes of k-points, the list's energies can be several meV off.", "The polarisation is averaged over about 0.1 eV, and is negative since it favours the minority spin.", "Learned potentials relaxed some other structures of this formula and put them higher, and DFT didn't calculate them, so one may still be lower.", "The magnetic order is undecided, since the lowest states are too close to rank with confidence. The values are for one of them. DFT often gives a metal weak moments that the real one lacks, so this one's may not be real.", "No state is clearly lower than this one, of those found from seven collinear starts. The list's distances and energies, per magnetic atom, are from rougher runs with fewer k-points, on the structure relaxed from parallel spins. With the two compared states relaxed and with the full k-points, the best other state lies 2.7 meV per magnetic atom higher. One rougher run, whose opposed spins are slight within the atomic spheres, ended 1.3 meV per magnetic atom above parallel spins, and isn't counted among the other states. The atoms that count as magnetic here are half of the La."]}}